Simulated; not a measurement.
{"formula": "Mn3Fe2Sb(PO4)6", "space_group": "P1", "property": "effective masses", "method": {"name": "r²SCAN+U without spin–orbit coupling or phonons, as the bare bands' conductivity masses, averaged over each edge's carriers at 300 K", "program": "The DFT code and BoltzTraP2 26.3.1"}, "notes": ["A carrier's mass is the harmonic mean over directions.", "The distance to the next band is the least at one k-point, among the states within 0.1 eV of the edge.", "The moments are held in their order, which a real crystal may have lost at 300 K. Another order, even of nearly the same energy, can halve or double a heavy mass.", "Values are capped at 50 mₑ. A heavier mass is only rough, and the interpolation's noise can make it far too light.", "These masses can depend strongly on the U, and with the same U two codes differed by a quarter in one of our tests. Real carriers in such a crystal may hop as small polarons, which are left out.", "The remaining notes are on the crystal's structure and ground state.", "In our tests on oxides, the gap in r²SCAN with a U missed measured ones by 0.5 eV on average, and was about as often too wide as too narrow.", "r²SCAN+U can choose the wrong magnetic order, or give one to a crystal that really has none.", "With a U, an order of the d orbitals can distort a crystal far more than it really does."], "caution": "Some of these results are doubtful; see the notes after them.", "structure": {"cell": {"a": 8.243, "b": 8.51, "c": 8.594, "alpha": 60.61, "beta": 62.02, "gamma": 89.56}, "sites": [["Mn", "1a", 0, 0, 0], ["Mn", "1a", 0.1379, 0.7037, 0.5827], ["Mn", "1a", 0.5041, 0.5031, 0.9949], ["Fe", "1a", 0.0869, 0.3666, 0.266], ["Fe", "1a", 0.5713, 0.8548, 0.288], ["Sb", "1a", 0.6416, 0.2135, 0.5718], ["P", "1a", 0.3037, 0.3996, 0.5004], ["P", "1a", 0.3205, 0.8136, 0.7828], ["P", "1a", 0.3272, 0.1088, 0.0728], ["P", "1a", 0.8146, 0.6055, 0.4992], ["P", "1a", 0.821, 0.31, 0.0821], ["P", "1a", 0.8207, 0.8901, 0.794], ["O", "1a", 0.0003, 0.8546, 0.6672], ["O", "1a", 0.0065, 0.6667, 0.4668], ["O", "1a", 0.1385, 0.0341, 0.1085], ["O", "1a", 0.1438, 0.2482, 0.7143], ["O", "1a", 0.1468, 0.8605, 0.898], ["O", "1a", 0.2801, 0.413, 0.3283], ["O", "1a", 0.3104, 0.2804, 0.0921], ["O", "1a", 0.3161, 0.6247, 0.9545], ["O", "1a", 0.3319, 0.5959, 0.4674], ["O", "1a", 0.3337, 0.794, 0.6091], ["O", "1a", 0.3716, 0.9624, 0.2292], ["O", "1a", 0.4976, 0.1712, 0.8487], ["O", "1a", 0.5048, 0.367, 0.4572], ["O", "1a", 0.509, 0.9723, 0.6554], ["O", "1a", 0.6326, 0.3508, 0.1122], ["O", "1a", 0.6368, 0.7404, 0.9117], ["O", "1a", 0.644, 0.5353, 0.7128], ["O", "1a", 0.7851, 0.755, 0.3279], ["O", "1a", 0.8043, 0.1151, 0.1132], ["O", "1a", 0.8134, 0.9185, 0.9609], ["O", "1a", 0.8312, 0.0884, 0.6186], ["O", "1a", 0.8346, 0.2824, 0.2751], ["O", "1a", 0.8378, 0.4351, 0.4643], ["O", "1a", 0.9993, 0.4626, 0.8892]], "relaxed_in": "r²SCAN+U (U = 1.7 eV on Mn and 2.5 eV on Fe)", "starting_structure": "a calculated one from the Materials Project"}, "values": {"electron_mass_mₑ": 1.5, "electron_masses_by_direction_mₑ": {"at 11° from b": 0.96, "at 10° from a": 1.0, "normal to the ab plane": "over 50"}, "electron_density_of_states_mass_mₑ": 2.2, "effective_density_of_conduction_states_at_300_K_per_cm3": 7.9e+19, "distance_to_the_next_conduction_band_of_its_spin_eV": 0.38, "hole_mass_mₑ": "over 50", "hole_masses_by_direction_mₑ": {"at 2° from a": "over 50", "at 2° from b": "over 50", "normal to the ab plane": "over 50"}, "hole_density_of_states_mass_mₑ": 19, "effective_density_of_valence_states_at_300_K_per_cm3": 2.1e+21, "distance_to_the_next_valence_band_of_its_spin_eV": 0.35}, "ground_state": {"method": "r²SCAN+U", "program": "dft", "energy_above_hull_meV_per_atom": 67, "magnetic_order": "antiferromagnetic"}, "notes_on_the_results": {"notes": ["Electrons: 0.96 mₑ at 11° from b, 1.03 at 10° from a and 3500 normal to the ab plane, with a harmonic mean of 1.49. Their density-of-states mass, with all bands and valleys, is 2.15 mₑ. At the edge's own wavevector, the next band of its spin lies 0.52 eV higher. Among the states within 0.1 eV of the edge, that vertical distance falls to about 0.38 eV.", "Holes: 3300 mₑ at 2° from a, 7900 at 2° from b and 37000 normal to the ab plane, with a harmonic mean of 6600. Their density-of-states mass, with all bands and valleys, is 19.1 mₑ. At the edge's own wavevector, the next band of its spin lies 0.43 eV lower. Among the states within 0.1 eV of the edge, that vertical distance falls to about 0.35 eV.", "The gap of these bands, 0.78 eV, is well under HSE06's, 1.67, but HSE06 can overstate the gaps of such compounds, so either may be the nearer.", "The magnetic cell is twice as large as the crystal's primitive cell. That folds the bands, so the next band can be the same one, brought from another wavevector.", "The remaining notes are on the crystal's structure and ground state.", "The crystal's relaxation began in space group R3 with 36 atoms in the primitive cell, and didn't keep that symmetry."], "on_the_method": {"known_error": "We have no test on magnets or on bands as narrow as its holes', whose masses depend strongly on the functional and the U, and whose real carriers often hop as small polarons."}}, "run_times": {"this_property": ["r²SCAN+U single point with band energies, 10 runs (72 atoms, 72 k-points, spin-polarised): from 2.7 min (bands at 1 k-point) to 12 min (bands at 160 k-points) on 16 vCPUs (AMD EPYC), summing to 86 min.", "BoltzTraP2, band interpolation and Boltzmann transport (72 atoms, 10 bands, 514 irreducible k-points): 4 s on 4 vCPUs (AMD EPYC).", "Together these used 23 vCPU-hours."]}}